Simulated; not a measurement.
{"formula": "CrOF", "space_group": "Cmcm", "property": "Bader charges", "method": {"name": "r²SCAN+U+rVV10 (U = 1 eV on Cr), with Bader's analysis of the density", "program": "our DFT code", "known_error": "In our tests on over 100 crystals, our DFT code's and VASP's mean charges of an element differed by 0.01 e in the median, and by about 0.3 e at most, in perchlorates, where our DFT code's match a calculation with all the electrons."}, "notes": ["A Bader charge is not an oxidation state: in a salt it's usually smaller, and in an alloy it also counts how the atoms share the space.", "Our own script averages the atoms' charges, and gives any maximum of the density on a bond between two like atoms of a non-metal or metalloid to those atoms.", "The remaining notes are on the crystal's structure and ground state.", "In our tests on oxides, the gap in r²SCAN with a U missed measured ones by 0.5 eV on average, and was about as often too wide as too narrow.", "r²SCAN+U+rVV10 can choose the wrong magnetic order, or give one to a crystal that really has none."], "caution": "The crystal's structure or ground state is in some doubt; see the notes after the results.", "values": {"mean_charges_e": {"Cr": 1.93, "O": -1.22, "F": -0.71}, "mean_basin_volumes_Å3": {"Cr": 7.9, "O": 12.1, "F": 15.0}}, "structure": {"cell": {"a": 3.878, "b": 13.027, "c": 2.985}, "sites": [["Cr", "4c", 0, 0.1842, 0.25], ["O", "4c", 0, 0.7143, 0.25], ["F", "4c", 0, 0.9103, 0.25]], "relaxed_in": "r²SCAN+U+rVV10 (U = 1 eV on Cr)", "starting_structure": "a calculated one from the Alexandria database"}, "ground_state": {"method": "r²SCAN+U+rVV10", "program": "our DFT code", "energy_above_hull_meV_per_atom": 72, "magnetic_order": "ferromagnetic", "kind_of_order_is_decided_in_this_method": false}, "notes_on_the_results": {"notes": ["The basins leave out 7% of the cell, where the density is under 0.001 electrons per bohr³.", "The remaining notes are on the crystal's structure and ground state.", "Another structure of this formula, one from the Materials Project in space group Pmmn, lies 29 meV per atom below the crystal.", "The magnetic order is undecided, since the lowest states are too close to rank with confidence."]}, "run_times": {"this_property": ["Our DFT code, r²SCAN+U+rVV10 single point with Bader charges (6 atoms, 576 k-points, spin-polarised): 43 s on 4 vCPUs (AMD EPYC)."]}}